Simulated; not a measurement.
{"formula": "Sr4N2S", "space_group": "Cmcm", "property": "orbital make-up of the electronic states", "method": {"name": "r²SCAN, with Löwdin's projections of the states", "program": "our DFT code", "known_error": "In our tests on 61 crystals, our DFT code and VASP agreed within 0.05 eV on a centre and 1 point on a share nine times in ten, but another choice of orbitals often changes a share by 10 to 60% of itself, and typically moves a centre by 0.1 eV, or by 0.3 for an early metal's d and 0.7 for a metal's p."}, "notes": ["Our DFT code projects the states on free atoms' orbitals, made orthogonal by Löwdin's method, and our own script averages over energy, so counts and shares are approximate.", "A shell's centre is the mean energy of the middle 80% of its filled states, over all its element's atoms, and its marks are the means around their 10% and 90% points. Its count includes its share of the bonds, so a formally empty shell has one too.", "What a shell has below the lowest energy that is counted, as in the 2s bands of N, O and F, is left out, so its count can be short.", "Energies are from the valence-band top, and states are counted down to −12 eV. A shell may have gaps between its marks, so its centre is a mean and needn't be a level. Weight in a distant band can pull a mark far out, and the centre too.", "The shares of the highest filled and the lowest empty state are means over any states that are degenerate with them. Those within 0.3 eV can differ, since a flatter band nearby can outweigh that state.", "The empty d shell of Sr is projected on for the shares, and not for the counts.", "The d shell of Sr is wide enough to take in part of the neighbours' states, so its weight in the filled states can be too high."], "caution": "Some of these results are doubtful; see the notes after them.", "values": {"filled_shells": {"N 2p": {"electrons_per_atom": 4.8, "centre_eV": -0.69, "lower_mark_eV": -1.3, "upper_mark_eV": -0.3}, "S 3p": {"electrons_per_atom": 5.4, "centre_eV": -3.13, "lower_mark_eV": -3.5, "upper_mark_eV": -2.3}}, "shares_within_0.3_eV_of_the_valence_band_top_percent": {"N 2p": 79, "Sr 4d": 16, "S 3p": 1, "the rest": 4}, "shares_within_0.3_eV_of_the_conduction_band_bottom_percent": {"Sr 4d": 38, "N 2p": 8, "S 3p": 4, "the rest": 49}, "shares_of_the_highest_filled_state_percent": {"N 2p": 84, "Sr 4d": 9, "S 3p": 3, "the rest": 4}, "shares_of_the_lowest_empty_state_percent": {"Sr 4d": 32, "S 3p": 4, "N 2p": 3, "the rest": 62}}, "structure": {"cell": {"a": 3.93, "b": 12.969, "c": 12.75}, "sites": [["Sr", "4a", 0, 0, 0], ["Sr", "4c", 0, 0.4435, 0.25], ["Sr", "8f", 0, 0.2666, 0.6059], ["N", "8f", 0, 0.3625, 0.0683], ["S", "4c", 0, 0.1082, 0.25]], "relaxed_in": "r²SCAN", "starting_structure": "a calculated one from the Alexandria database"}, "ground_state": {"method": "r²SCAN", "program": "our DFT code", "energy_above_hull_meV_per_atom": 28, "magnetic_order": "none"}, "notes_on_the_results": {"notes": ["The rest of the states lies in shells that aren't named, such as most elements' outer s, or in no orbital, as between the atoms. At the conduction-band bottom it is so large that the named shells are a poor description. Most metals' empty p shells aren't projected on, so their neighbours' counts and shares take in part of that weight.", "The remaining notes are on the crystal's structure and ground state.", "At its size, the gap in r²SCAN is typically 20 to 40% too narrow, by our tests, and can be under half the real one."]}, "run_times": {"this_property": ["Our DFT code, r²SCAN single point with density of states, 2 runs (14 atoms, 192 k-points, 1,125-point k-mesh for the density of states): 39 to 42 s each on 16 vCPUs (AMD EPYC).", "Of these, the runs added for the analysis of the shells (methods run: r²SCAN) used 10 vCPU-minutes.", "Of these, the runs added for the analysis of the band edges (methods run: r²SCAN) used 11 vCPU-minutes.", "A calculation may also rest on runs that weren't added for it."]}}